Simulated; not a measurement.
{"formula": "Ti2GeSi3", "space_group": "C222_1", "property": "core-level shift in X-ray photoemission", "of": {"line": "Ti 2p", "reference": "titanium, in space group 194"}, "method": {"name": "r²SCAN without spin–orbit coupling, with a core electron lifted to the Fermi level on one atom in a supercell of 36 atoms, and the valence electrons relaxed (ΔSCF). Our own script subtracts the reference crystal's result", "program": "VASP 6.6.1", "known_error": "In our tests on 43 lines of metals it missed the measured shifts by 0.3 eV on average, and Pd's and Pt's in intermetallics were about 0.6 too high."}, "notes": ["The sites of Ti are numbered as the structure lists them, and a value without a site is the mean over its atoms.", "A positive shift is a higher binding energy than the reference's. The initial-state part is from the level's depth in the ground state, and the screening part is positive where the hole is screened less well than in the reference. Satellites, vibrations and surfaces are left out.", "The level's depth is from the crystal's own cell, and the screening part from two runs of the supercell with the same settings, with the hole and without. There the hole's atom is a species of its own, and the others may have softer PAW files.", "The reference was calculated at its measured structure."], "values": {"binding_energy_from_the_fermi_level_eV": 453.54, "binding_energy_shift_eV": -0.26, "initial_state_part_eV": -0.43, "screening_part_eV": 0.17, "binding_energy_from_the_fermi_level_by_site_eV": {"Ti1": 453.55, "Ti2": 453.53}, "binding_energy_shift_by_site_eV": {"Ti1": -0.25, "Ti2": -0.27}, "initial_state_part_by_site_eV": {"Ti1": -0.42, "Ti2": -0.44}, "screening_part_by_site_eV": {"Ti1": 0.17, "Ti2": 0.18}, "counted_from": "the Fermi level", "reference_counted_from": "the Fermi level"}, "structure": {"cell": {"a": 4.843, "b": 8.335, "c": 8.581}, "sites": [["Ti", "4a", 0.2472, 0, 0], ["Ti", "4b", 0, 0.751, 0.25], ["Ge", "4b", 0, 0.4146, 0.25], ["Si", "4b", 0, 0.0873, 0.25], ["Si", "8c", 0.244, 0.1638, 0.4968]], "relaxed_in": "r²SCAN", "starting_structure": "an ordered model of a disordered alloy, made by putting other elements into a structure from the Materials Project or the Crystallography Open Database and relaxing it with the learned potential PET-OMat"}, "ground_state": {"method": "r²SCAN", "program": "our DFT code", "energy_above_hull_meV_per_atom": 65, "magnetic_order": "none"}, "run_times": {"this_property": ["VASP, r²SCAN ground state with its core levels, 2 runs: 37 s (2 atoms, 6,776 k-points) and 2.4 min (12 atoms, 500 k-points) on 16 vCPUs.", "VASP, r²SCAN ΔSCF core-level binding energy from a ground state and a core-hole run, 3 runs (36 atoms): from 6.2 min (48 k-points) to 8.3 min (4×4×4 k-mesh) on 16 vCPUs, summing to 21 min.", "Together these used 6.4 vCPU-hours.", "Its runs, timed or not, include those on its reference."]}}